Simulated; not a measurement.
{"formula": "BaSn6Te8", "space_group": "P-3", "property": "Mössbauer parameters", "of": {"nucleus": "119Sn"}, "method": {"name": "r²SCAN+rVV10", "program": "dft", "known_error": "In our tests its isomer shifts missed 27 measured ones by 0.12 mm/s on average, and its splittings were typically a quarter off, and too large for tin(II)."}, "notes": ["The parameters are for atoms at rest. Velocities are for the γ ray of 23.87 keV. The splitting has the sign of eQVzz, for the excited level's tabulated quadrupole moment Q of −132 mb (Stone, IAEA, INDC(NDS)-0833, 2021).", "The isomer shift is against CaSnO₃ or SnO₂, from the density at the nucleus by a straight line that is fitted to the measured shifts of 27 sites. How well it ranks similar crystals hasn't been tested.", "Spin–orbit coupling is left out, which can move the gradients at and beside Sn and Te. In our tests it moved some heavy elements' by next to nothing, and Bi's in Bi₂Se₃ by over half."], "structure": {"cell": {"a": 11.253, "c": 4.619}, "sites": [["Ba", "1a", 0, 0, 0], ["Sn", "6g", 0.1355, 0.4688, 0.2186], ["Te", "2d", "1/3", "2/3", 0.7429], ["Te", "6g", 0.0306, 0.7194, 0.2664]], "relaxed_in": "r²SCAN+rVV10", "starting_structure": "a calculated one from the Alexandria database"}, "values": {"sites": {"Sn": {"isomer_shift_mm_per_s": 3.27, "quadrupole_splitting_mm_per_s": 0.2, "Vzz_1e21_V_per_m2": -2.31, "asymmetry": 0.46, "Vzz_axis": "at 54° to its shortest bond (to Te)"}}}, "ground_state": {"method": "r²SCAN+rVV10", "program": "dft", "energy_above_hull_meV_per_atom": 101, "magnetic_order": "none"}, "notes_on_the_results": {"notes": ["By Löwdin's projections, Sn's valence shell holds 1.81 s and 2.00 p electrons, of which the p orbital along the axis of Vzz holds 0.68 electrons, and the two across it 0.66 each on average. These counts move charge from anions to cations, so they compare only between sites with like neighbours, and to about 0.03 electron. In our tests an imbalance of under 0.2 electron followed the gradient poorly. In a few test crystals an s electron was worth about +3.6 mm/s of shift, and a p electron −0.4."]}, "run_times": {"this_property": ["r²SCAN+rVV10 single point with electric field gradients, 2 runs (15 atoms): 9 s (192 k-points) and 25 s (396 k-points) on 16 vCPUs (AMD EPYC).", "r²SCAN+rVV10 single point (15 atoms, 192 k-points): 20 s on 16 vCPUs (AMD EPYC).", "Together these used 14 vCPU-minutes."]}}